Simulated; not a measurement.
{"formula": "Pb2ZrTiO6", "space_group": "R3m", "property": "a dopant's or impurity's charge states, levels and formation energy", "of": {"defect": "Ce on Pb's site", "site": ["Pb", "3a", 0, 0, 0.4975]}, "series": ["Guests on Pb's site in Pb2ZrTiO6 (R3m)", "Ce on Pb's site in different crystals"], "results": {"r²SCAN": {"method": {"name": "r²SCAN supercell at one k-point, searched from several starting structures in PBEsol, corrected for its size, and set against HSE06's band edges, with the energies of the states that are stable or nearly so from a larger supercell of 130 atoms", "program": "VASP 6.6.1 for the supercells and the alignment of the band edges, and our DFT code for the host's permittivities, gap in HSE06 and competing phases, with our own scripts for the search, the relaxations and the size correction", "known_error": "Levels of a 4f shell weren't checked against measurement. In r²SCAN, Eu's lay 1.1 and 2.9 eV nearer the valence band, in two crystals, than an empirical model of spectra puts them. Formation energies were checked only for 8 interstitial 3d metals in Si, and were 0.43 eV (16%) from measured ones on average, and mostly too low.", "formation_energies": "They are VASP's, all raised by 0.01 eV, which is our DFT code's difference from it on single points at a charge of +1, each with its own elements. That is because VASP's PAW files here are lighter."}, "values": {"host_band_gap_in_HSE06_eV": 3.88, "stable_charges": [2, 1, 0], "further_charges_may_be_stable": true, "transition_levels": [{"charges": "+2/+1", "above_valence_band_eV": 1.61, "below_conduction_band_eV": 2.27}, {"charges": "+1/0", "above_valence_band_eV": null, "below_conduction_band_eV": null}], "formation_energy_with_fermi_level_at_valence_band_top_eV": {"+2": -3.22, "+1": -1.62, "0": null}, "formation_energy_with_fermi_level_in_mid_gap_eV": 0.32, "growth_for_these_energies": {"favours_the_defect": "most", "chemical_potentials_from_elements_at_0_K_eV": {"Ce": -6.18, "Pb": 0.0}, "in_equilibrium_with": ["the phases into which the crystal would decompose, in its place", "elemental Pb", "solid PbO from the Materials Project", "solid CeO₂ from the Materials Project"]}, "unpaired_electrons": {"+2": 0, "+1": 1}}, "bader_charges": {"method": "Bader's partition of r²SCAN's density in our DFT code, on VASP's structures and spins, in units of e. They are usually much smaller than formal charges.", "by_the_cell's_charge": {"+2": {"guest": 2.4, "atom_that_it_replaces": 1.4, "nearest_neighbours": [{"element": "O", "count": 7, "mean_charge": -1.27, "in_the_perfect_crystal": -1.3}]}, "+1": {"guest": 2.17, "atom_that_it_replaces": 1.4, "nearest_neighbours": [{"element": "O", "count": 7, "mean_charge": -1.31, "in_the_perfect_crystal": -1.3}]}}}, "second_code": {"method": "Our DFT code repeated the stable states in r²SCAN as single points on VASP's structures and spins, with its own PAW files and its own energies of the elements. It then searched each for a lower electronic state, with the spin free and the atoms held. The structures, the band edges, any change in a larger supercell and any hydrogen-like estimate are taken from the first calculation, so those aren't checked.", "levels_above_valence_band": {"(+2/+1)": {"VASP_eV": 1.61, "dft_eV": 1.61, "difference_as_percent_of_the_gap": 0.1}}, "formation_energy_from_the_elements_in_mid_gap": {"VASP_eV": -5.88, "dft_eV": -5.86, "difference_as_percent": 0.3}, "search_by_charge": {"+2": "It found no state more than 0.05 eV lower.", "+1": "It found no state more than 0.05 eV lower."}}, "g0w0": {"method": "Our DFT code ran G₀W₀ from r²SCAN, without spin–orbit coupling, on the host's own cell, with a k-mesh of 4×4×4, and on the defect's closed shells, with the supercell's 60 sites and one k-point. A closed shell's quasiparticle gives the level with the atoms held, and our own code corrects that for the cell's size, taking its charge as a point. VASP's energy of the relaxation that follows is added where an electron leaves, and subtracted where one arrives. A level that takes several electrons at once is the mean of its steps. These levels weren't converged in the cell's size or checked against measurements, and a d or f level can depend strongly on the functional from which G₀W₀ starts.", "host's_gap_eV": 4.11, "levels": {"(+2/+1)": {"r²SCAN's_level_as_percent_of_HSE06's_gap": 41, "doubt": "Our DFT code warned of this quasiparticle, or it mixes several of r²SCAN's orbitals.", "G₀W₀'s_level_above_its_valence_band_eV": 1.39, "as_percent_of_its_gap": 34, "steps": [{"from_charge": 2, "to_charge": 1, "G₀W₀'s_level_with_the_atoms_held_eV": 2.2, "r²SCAN's_relaxation_energy_eV": 0.87, "change_in_a_larger_supercell_eV": 0.06}]}}}}, "HSE06": {"method": {"name": "HSE06 supercell at one k-point, with the atoms relaxed from where r²SCAN left them after a search in PBEsol, and also from where the other hybrid did, and corrected for its size, with r²SCAN's changes of energy in a larger supercell of 130 atoms", "program": "Our DFT code, after the semilocal runs in VASP 6.6.1, with our own scripts for the search, the relaxations and the size correction", "known_error": "Levels of a 4f shell weren't checked against measurement. In r²SCAN, Eu's lay 1.1 and 2.9 eV nearer the valence band, in two crystals, than an empirical model of spectra puts them."}, "values": {"host_band_gap_eV": 3.92, "stable_charges": [2, 1, 0], "further_charges_may_be_stable": true, "transition_levels": [{"charges": "+2/+1", "above_valence_band_eV": 1.12, "below_conduction_band_eV": 2.8}, {"charges": "+1/0", "above_valence_band_eV": 3.23, "below_conduction_band_eV": 0.69}], "capture_of_a_carrier": {"charge_before": 2, "captures": "electron", "zero_phonon_line_eV": 2.8, "relaxation_energy_eV": 1.29, "mean_phonon_energy_meV": 59, "huang_rhys_factor": null, "classical_barrier_to_nonradiative_capture_eV": 0.44, "emission_peak_if_radiative_eV": 1.51, "emission_width_at_300_K_eV": 0.72}}}, "DD-RSH-CAM": {"method": {"name": "DD-RSH-CAM supercell at one k-point, with the atoms relaxed from where r²SCAN left them after a search in PBEsol, and also from where the other hybrid did, and corrected for its size, with r²SCAN's changes of energy in a larger supercell of 130 atoms", "program": "Our DFT code, after the semilocal runs in VASP 6.6.1, with our own scripts for the search, the relaxations and the size correction", "known_error": "Levels of a 4f shell weren't checked against measurement. In r²SCAN, Eu's lay 1.1 and 2.9 eV nearer the valence band, in two crystals, than an empirical model of spectra puts them."}, "values": {"host_band_gap_eV": 4.42, "stable_charges": [2, 1, 0], "further_charges_may_be_stable": true, "transition_levels": [{"charges": "+2/+1", "above_valence_band_eV": 1.38, "below_conduction_band_eV": 3.03}, {"charges": "+1/0", "above_valence_band_eV": 3.26, "below_conduction_band_eV": 1.16}], "capture_of_a_carrier": {"charge_before": 2, "captures": "electron", "zero_phonon_line_eV": 3.03, "relaxation_energy_eV": 1.52, "mean_phonon_energy_meV": 63, "huang_rhys_factor": null, "classical_barrier_to_nonradiative_capture_eV": 0.38, "emission_peak_if_radiative_eV": 1.52, "emission_width_at_300_K_eV": 0.79}}}}, "formation_energy_from_the_elements_in_mid_gap": {"about": "The guest comes from its element at 0 K, and any atom that it replaces returns to its own, so no compound limits their chemical potentials. The Fermi level is in the middle of HSE06's gap, and each method has its own lowest charge there. The elements have r²SCAN's structures and magnetic orders in each method, but for weak moments and moves worth under 0.05 eV, and any change that r²SCAN found in a larger supercell is added in each. Unless it's noted otherwise, the r²SCAN and rev-vdW-DF2 values are VASP's, shifted by our DFT code's difference from it on single points in r²SCAN. The HSE06 value comes from the same code and supercells as its levels, with no dispersion forces. The rev-vdW-DF2 value comes from single points in VASP on r²SCAN's structures and spins, at each charge within 0.5 eV of the lowest in r²SCAN. HSE06's and rev-vdW-DF2's formation energies haven't been checked against measurements. HSE06's value rests on elemental Ce, and a hybrid is poorly suited to a metal with partly filled d bands.", "r²SCAN": {"program": "VASP, shifted towards our DFT code", "charge": 1, "energy_eV": -5.86}, "HSE06": {"program": "our DFT code", "charge": 1, "energy_eV": -6.79, "by_charge_with_fermi_level_at_valence_band_top_eV": {"+2": -9.87, "+1": -8.75, "0": -5.52}}, "rev-vdW-DF2": {"program": "VASP, shifted towards our DFT code", "charge": 1, "energy_eV": -5.26}, "agreement": {"on_the_sign": "they agree", "spread_eV": 1.53, "spread_as_percent_of_the_mean_size": 26}}, "explaining_quantities": {"about": "These are for the first supercell, and the charges that came out stable, except those whose energy is only an estimate. Each functional relaxes from the last one's structure, and stops once it's predicted to gain under 8 meV more (16 in r²SCAN, after its first step), so distances may be a few hundredths of an Å off its own minimum, or still the last one's. One k-point can split bonds that should be equal, by as much as 6% for a soft centre in a narrow gap, and so a splitting of that size doesn't show a real distortion. A guest's move off its site may be false too. Orbitals are Kohn–Sham ones at the supercell's one k-point, which misses the band edges, and count from that functional's own valence-band top with no correction for the cell's charge, so they aren't transition levels. The nearest atoms needn't all be bonded.", "host_band_edges_on_r²SCAN's_structure_with_the_mean_potentials_aligned": {"r²SCAN": {"valence_band_top_eV": 0.0, "conduction_band_bottom_eV": 2.99}, "HSE06": {"valence_band_top_eV": -0.43, "conduction_band_bottom_eV": 3.45}}, "host_static_permittivity_in_r²SCAN_principal_values": [30.0, 177.4, 177.4], "r²SCAN": {"moments_and_shares": "within VASP's atomic spheres", "nearest_atoms_of_the_replaced_atom_Å": {"O": [2.5, 2.5, 2.5, 2.88, 2.89, 2.89, 2.91, 2.91, 2.91]}, "by_charge": {"+2": {"nearest_atoms_Å": {"O": [2.28, 2.32, 2.34, 2.35, 2.46, 2.59, 2.69, 3.18, 3.24]}, "guest_off_its_site_Å": 0.19, "largest_move_of_a_host_atom_Å": 0.51, "the_cell's_moment_μB": 0, "highest_filled_orbital": {"eV": -0.2, "percent_on_the_guest": 0}, "lowest_empty_orbital": {"eV": 0.97, "percent_on_the_guest": 97}}, "+1": {"nearest_atoms_Å": {"O": [2.49, 2.51, 2.52, 2.53, 2.55, 2.57, 2.9, 3.05, 3.15]}, "guest_off_its_site_Å": 0.11, "largest_move_of_a_host_atom_Å": 0.39, "the_cell's_moment_μB": 1, "moment_on_the_guest_μB": 0.96, "highest_filled_orbital": {"eV": 2.04, "percent_on_the_guest": 97}, "lowest_empty_orbital": {"eV": 3.02, "percent_on_the_guest": 11}}}}, "HSE06": {"moments_and_shares": "Hirshfeld's and Voronoi's, in our DFT code", "nearest_atoms_of_the_replaced_atom_Å": {"O": [2.47, 2.47, 2.48, 2.89, 2.9, 2.9, 2.92, 2.92, 2.93]}, "by_charge": {"+2": {"nearest_atoms_Å": {"O": [2.17, 2.23, 2.25, 2.28, 2.58, 2.7, 2.77, 3.02], "Ti": [3.25]}, "guest_off_its_site_Å": 0.56, "largest_move_of_a_host_atom_Å": 0.32, "the_cell's_moment_μB": 0, "highest_filled_orbital": {"eV": -0.31, "percent_on_the_guest": 0}, "lowest_empty_orbital": {"eV": 2.35, "percent_on_the_guest": 93}}, "+1": {"nearest_atoms_Å": {"O": [2.48, 2.49, 2.52, 2.57, 2.61, 2.63, 2.86, 2.92, 3.04]}, "guest_off_its_site_Å": 0.09, "largest_move_of_a_host_atom_Å": 0.3, "the_cell's_moment_μB": 1, "moment_on_the_guest_μB": 0.99, "highest_filled_orbital": {"eV": 0.55, "percent_on_the_guest": 94}, "lowest_empty_orbital": {"eV": 4.03, "percent_on_the_guest": 1}}, "0": {"nearest_atoms_Å": {"O": [2.37, 2.48, 2.53, 2.58, 2.59, 2.72, 2.72, 2.92, 3.1]}, "guest_off_its_site_Å": 0.11, "largest_move_of_a_host_atom_Å": 0.3, "the_cell's_moment_μB": 2, "moment_on_the_guest_μB": 1.01, "highest_filled_orbital": {"eV": 2.32, "percent_on_the_guest": 1}, "lowest_empty_orbital": {"eV": 4.09, "percent_on_the_guest": 1}}}}, "DD-RSH-CAM": {"moments_and_shares": "Hirshfeld's and Voronoi's, in our DFT code", "nearest_atoms_of_the_replaced_atom_Å": {"O": [2.44, 2.45, 2.45, 2.89, 2.9, 2.9, 2.92, 2.92, 2.93]}, "by_charge": {"+2": {"nearest_atoms_Å": {"O": [2.14, 2.21, 2.23, 2.26, 2.57, 2.68, 2.77, 3.06], "Ti": [3.24]}, "guest_off_its_site_Å": 0.58, "largest_move_of_a_host_atom_Å": 0.33, "the_cell's_moment_μB": 0, "highest_filled_orbital": {"eV": -0.29, "percent_on_the_guest": 0}, "lowest_empty_orbital": {"eV": 4.03, "percent_on_the_guest": 90}}, "+1": {"nearest_atoms_Å": {"O": [2.44, 2.48, 2.51, 2.6, 2.7, 2.76, 2.76, 2.79, 2.95]}, "guest_off_its_site_Å": 0.12, "largest_move_of_a_host_atom_Å": 0.25, "the_cell's_moment_μB": 1, "moment_on_the_guest_μB": 1.0, "highest_filled_orbital": {"eV": -0.25, "percent_on_the_guest": 0}, "lowest_empty_orbital": {"eV": 4.69, "percent_on_the_guest": 1}}, "0": {"nearest_atoms_Å": {"O": [2.43, 2.46, 2.54, 2.63, 2.66, 2.69, 2.72, 2.8, 3.01]}, "guest_off_its_site_Å": 0.15, "largest_move_of_a_host_atom_Å": 0.24, "the_cell's_moment_μB": 2, "moment_on_the_guest_μB": 1.0, "highest_filled_orbital": {"eV": 1.38, "percent_on_the_guest": 0}, "lowest_empty_orbital": {"eV": 4.61, "percent_on_the_guest": 1}}}}}, "structure": {"host": {"relaxed_in": "r²SCAN", "relaxed_by": "our DFT code", "cell": {"a": 5.734, "c": 14.243}, "sites": [["Pb", "3a", 0, 0, 0], ["Pb", "3a", 0, 0, 0.4975], ["Zr", "3a", 0, 0, 0.7297], ["Ti", "3a", 0, 0, 0.2297], ["O", "9b", 0.1667, 0.8333, 0.2936], ["O", "9b", 0.1768, 0.8232, 0.7988]], "starting_structure": "a calculated one from the Materials Project"}, "defect_in_r²SCAN": {"supercell_vectors_Å": [[5.734, -6.621, -4.748], [-2.867, 8.276, -4.748], [5.734, 6.621, 4.748]], "the_16_nearest_atoms_from_the_guest_by_charge_Å": {"+2": [["O", 1.28, 0.65, 1.76], ["O", -0.34, -1.53, 1.71], ["O", 0.94, -2.08, -0.54], ["O", 1.0, 2.08, -0.46], ["O", -1.43, 1.02, 1.73], ["O", -2.53, 0.12, -0.52], ["O", 2.65, 0.11, -0.48], ["O", -1.62, -2.69, -0.49], ["O", 1.29, -0.66, -2.9], ["Zr", -0.19, 0.03, 3.28], ["Ti", 2.74, 1.69, 0.86], ["O", -1.87, 2.72, -0.5], ["O", -0.37, 1.67, -2.91], ["O", -1.5, -0.97, -2.92], ["Ti", -0.21, -3.31, 0.86], ["Zr", 2.75, -1.64, -1.52]], "+1": [["O", 1.13, -2.19, -0.37], ["O", -0.2, -1.59, 1.93], ["O", 1.44, 0.69, 1.95], ["O", 1.25, 2.17, -0.32], ["O", -2.53, 0.12, -0.36], ["O", -1.36, 0.99, 1.94], ["O", 2.88, 0.11, -0.32], ["O", -1.48, -2.65, -0.31], ["O", -1.67, 2.65, -0.32], ["O", 1.43, -0.66, -2.73], ["O", -0.22, 1.64, -2.72], ["O", -1.36, -0.96, -2.73], ["Zr", -0.05, 0.02, 3.4], ["Ti", 2.82, 1.66, 1.03], ["Ti", -0.07, -3.29, 1.04], ["Ti", -2.88, 1.67, 1.03]]}}}, "notes": {"on all the methods": ["Charges from +2 to 0 were calculated, in a supercell of 60 atoms whose images lie 10.0 Å apart. There, at one mean-value k-point, away from Γ, VASP relaxed 54 defect structures with PBEsol, and then, with r²SCAN, the best at each charge that the defect held. A relaxation stops, often at its first step in the second functional, once it is predicted to gain under 4 meV more in the first or 8 meV in the second (16 after its first step), and that gain is counted. One that runs out of steps may have up to 50 meV left. The size correction (after Kumagai and Oba) uses a static permittivity of 30 to 177 by axis. Of the structures in PBEsol, 28 began from random distortions on the reported site, at charges of +2, +1 and 0. Where PBEsol left other forms near the best there, the lowest few were relaxed in r²SCAN too. That stage found no clearly lower state that is counted. Since the first supercell's size can decide between close structures, one more of them, at a charge of +2, was relaxed in r²SCAN in a larger one too. No clearly lower state came of that. Each of two sites of Pb had its own search through the charges. The numbers here are for the site Pb2, on which the defect costs least in PBEsol at a charge of +2.", "The levels on the other site are only for information, and are from r²SCAN's energies in the first supercell, counted from HSE06's valence-band top. On Pb1 it costs 0.02 eV more in mid-gap, and has (+2/+1) at 1.46 eV; (+1/0) not settled. So a lower state on another site may have been missed.", "Only the nearest neighbours are listed, so longer bonds may be left out.", "An element's sites are numbered in the order in which the structure lists them.", "Every value leaves out spin–orbit coupling, which in r²SCAN narrows the host's gap by 0.03 eV (1%).", "The host was relaxed with its symmetry kept. On a coarser k-mesh that both codes took, VASP's gap with the supercell's PAW files differs from our DFT code's in HSE06 by −0.056 eV (−1.4%), and in DD-RSH-CAM by +0.013 eV (+0.3%). The conduction-band bottom is set by our DFT code's gap, so depths below it from VASP's cells would change by as much against VASP's own.", "DD-RSH-CAM's share of exact exchange comes from the electronic permittivity in r²SCAN, and wasn't made self-consistent. Fitted to the screening in the random-phase approximation on r²SCAN's bands, its inverse range is 1.40 Å⁻¹.", "The search can still miss a lower structure. In 91 settled defects of a random sample, twelve further random starting structures at each charge that they held lowered the least energy at some Fermi level by over 0.1 eV in 11, in r²SCAN's first supercell. The median of those falls was 0.4 eV (17% of the gap), and the largest 1.9 eV. Counting unstable charges too, 27 of 424 states fell by over 0.1 eV. This record's values include no such further random structures.", "To scale any error here, 0.1 eV is 2.6% of this crystal's gap in HSE06. The tests and other runs of ours that the methods' notes cite mostly used earlier builds of the programs."], "on r²SCAN": ["Aligned by the mean electrostatic potential, HSE06's valence-band top lies 0.43 eV below r²SCAN's, and its conduction-band bottom 0.46 eV above r²SCAN's, whose gap is 2.99 eV with the supercell's settings. Unless it is said below, a deep level stays put while those edges move, so its depth changes by that edge's shift.", "With r²SCAN, VASP also relaxed the states that are stable or nearly so in a larger supercell, of 130 atoms whose images lie 12.8 Å apart, and corrected them likewise. That changed their energies by −0.15 eV at +2, −0.09 eV at +1 and −0.11 eV at 0. The results include those changes, while the structures and the relaxation that follows a capture are the first cell's. Any other charge takes the change of the nearest one that was repeated. Counting from the valence-band top, the first cell alone gave (+2/+1) at 1.55 eV; (+1/0) not settled.", "The level (+1/0) isn't given: a further electron may well be held like the one before it, but this method can't show how deeply. It isn't known whether the defect can turn negative.", "At a charge of +2, it has 7 O at 2.28 to 2.69 Å, where Pb had 9 O at 2.48 to 2.90 Å (of which 2 O are now 3.18 to 3.33 Å away). At a charge of +1, with one unpaired electron and 97% of the atoms' spin on one Ce, it has 8 O at 2.49 to 3.05 Å, where Pb had 9 O at 2.48 to 2.90 Å (of which 1 O is now 3.15 Å away).", "These energies put the crystal 31 meV per atom above its competing phases of other formulas, so it is taken as level with them, which narrows the chemical potentials' range or fixes them.", "The atoms then move, by 3.5 amu^½ Å in mass-weighted distance, and give 0.87 eV to phonons, so the emission peaks at 1.40 eV. Of that relaxation, 0.28 eV is the correction for the cell's size, mostly for the ions' polarisation beyond it. The motion and its forces are only those within the cell. The two states' parabolas cross 0.57 eV up, which is the classical barrier to capture without light. Any error in HSE06's gap passes into these energies. With the atoms held, the captured electron's level lies near its band as the supercell's own run has that, which needn't be at the edge from which these energies count. So it may be mixed with that band's states, which would weaken the forces, and the phonons' energy, the Huang–Rhys factor and any emission's width aren't settled. This isn't the light of a transition within Ce's own d or f shells, which wasn't calculated. The electron is taken from its band's edge, though by this method it first traps itself in this crystal, by 0.39 eV, which would lower the zero-phonon line by as much. In our tests of an earlier version of this method in GaN, emission peaks were 0.15 to 0.9 eV too low, or 4 to 26% of its gap.", "Where Ce has a partly filled d or f shell, its levels are less sure, since r²SCAN misplaces such a shell. Spin–orbit coupling is left out, though it is strong in the f shell of Ce.", "These further numbers aren't settled. By r²SCAN's own states, at +2, +1 and 0, (+1/0) lies 0.14 eV inside the conduction band.", "These numbers aren't settled, and are only for information. With the Fermi level at the valence-band top, the formation energy came out at 2.26 eV or less at a charge of 0. A bound isn't a run's energy, but that of the next charge with a weakly bound carrier added.", "O₂ is taken as no richer than at 1000 K and 1 bar, and all else is at 0 K. With the Fermi level less than 1.62 eV above the valence-band top its energy is below zero, so it would form until it had pushed the Fermi level back.", "In such a compound of Pb and Ti, HSE06's gap may be too wide as well as too narrow, and the levels' depths err with it. The edges' error also passes into the formation energies of charged states, and of those with a shallow or localised carrier.", "The chemical potentials rest on energies at 0 K in r²SCAN, by our DFT code, of the elements, the host and any competing phases, each relaxed within its symmetry and searched for lower magnetic states in small cells. Those phases were picked from lists of known and predicted crystals by earlier calculations and learned potentials' estimates, so one may have been missed. Unmeasured cells that seem to be only the host with a little of the guest weren't counted."], "on HSE06": ["Our DFT code then relaxed the perfect cell and six of the defect's structures in HSE06, on the same lattice. The perfect cell's atoms moved by up to 0.04 Å, which gained 0.07 eV, and the defect's structures were given the same moves beforehand. The valence-band top and the gap of 3.92 eV are HSE06's by our DFT code for the crystal's own cell, whose atoms were relaxed likewise, but on a k-mesh and with its symmetry kept. That widened the gap by 0.04 eV.", "At each structure's end our DFT code searched for a lower electronic state, with the net spin free. The atoms were held in that search, so it can miss a state that is lower only once they have moved. At a charge of 0 the state that counts is that search's, with two unpaired electrons, and lies 1.74 eV below the state with no net spin from which the search began, which is part of its gain on relaxing.", "At a charge of +2 the defect was also relaxed from the structure and spin that it has in DD-RSH-CAM, which gave the state that counts, whose gain on relaxing is from there. At a charge of 0 the defect was also relaxed from the structure and spin that it has in DD-RSH-CAM, which gave no clearly lower state that it holds tightly.", "With r²SCAN, VASP also relaxed the states that are stable or nearly so in a larger supercell, of 130 atoms whose images lie 12.8 Å apart, and corrected them likewise. That changed their energies by −0.15 eV at +2, −0.09 eV at +1 and −0.11 eV at 0. HSE06 wasn't run in that cell, and its energies at those charges are given the same changes. Any other charge takes the change of the nearest one that was repeated.", "As the Fermi level rises through the gap, the defect's charge goes from +2 to +1, then 0. (+2/+1) lies 1.12 eV above the valence-band top and 2.80 eV below the conduction-band bottom. (+1/0) lies 3.23 eV above the valence-band top and 0.69 eV below the conduction-band bottom. No negative state was found to be stable in the gap.", "Counting from the valence-band top, the study from r²SCAN's energies, in HSE06's gap of 3.88 eV on r²SCAN's structure, has (+2/+1) at 1.61 eV; (+1/0) not settled.", "At a charge of +2, it has 6 O at 2.17 to 2.77 Å, where Pb had 9 O at 2.44 to 2.92 Å (of which 3 O are now 2.70 to 3.53 Å away), and lies 0.6 Å off the site. At a charge of +1, with one unpaired electron and 99% of the atoms' spin on one Ce, it has 9 O at 2.48 to 3.04 Å, where Pb had 9 O at 2.44 to 2.92 Å. At a charge of 0, with two unpaired electrons and 91% of the atoms' spin on one Ce and one Ti, it has 9 O at 2.37 to 3.10 Å, where Pb had 9 O at 2.44 to 2.92 Å.", "The defect's own relaxation in HSE06 gained 0.03 eV at +2, 0.10 eV at +1 and 1.92 eV at 0.", "At a charge of +2 the defect can capture an electron from the conduction-band bottom, which frees 2.80 eV. The atoms then move, by 9.9 amu^½ Å in mass-weighted distance, and give 1.29 eV to phonons, so the emission peaks at 1.51 eV. Of that relaxation, 0.37 eV is the correction for the cell's size, mostly for the ions' polarisation beyond it. The motion and its forces are only those within the cell. By the forces that set off that motion, the phonons' mean energy is 59 meV. That makes the band 0.65 eV wide at half its height in the cold, and 0.72 eV at 300 K. The two states' parabolas cross 0.44 eV up, which is the classical barrier to capture without light. Any error in HSE06's gap passes into these energies. Stiff modes rule the phonons' mean energy, and far softer ones the atoms' motion, so that Huang–Rhys factor can't be trusted. This isn't the light of a transition within Ce's own d or f shells, which wasn't calculated. This hybrid's light, as it's calculated here, wasn't checked against measurement.", "Where Ce has a partly filled d or f shell, its levels are less sure, since its starting structures and spins come from semilocal functionals, and a hybrid too can misplace such a shell. Spin–orbit coupling is left out, though it is strong in the f shell of Ce. No run was made at a negative charge, since the search stops where PBEsol shows no level of the defect's own for more electrons, so such a state isn't ruled out.", "In such a compound of Pb and Ti, HSE06's gap may be too wide as well as too narrow, and the levels' depths err with it."], "on DD-RSH-CAM": ["Our DFT code then relaxed the perfect cell and six of the defect's structures in DD-RSH-CAM, on the same lattice. The perfect cell's atoms moved by up to 0.06 Å, which gained 0.17 eV, and the defect's structures were given the same moves beforehand. The valence-band top and the gap of 4.42 eV are DD-RSH-CAM's by our DFT code for the crystal's own cell, whose atoms were relaxed likewise, but on a k-mesh and with its symmetry kept. That widened the gap by 0.05 eV. DD-RSH-CAM's share of exact exchange falls from 100% at short range to 16% at long range, which is the inverse of the crystal's electronic permittivity, and is half way between at 0.3 Å. Where a band edge is made of d levels whose shell isn't full, DD-RSH-CAM's gap can be far too wide: by 1 to 3 eV in the monoxides from MnO to NiO (Liu et al., 2020, J. Phys.: Condens. Matter 32, 015502). In our tests it is 0.7 eV too wide in TiO₂, whose shell is empty, and in LiCoO₂, whose cobalt has no moment, it is 6.5 eV where HSE06 gives 4.2.", "At each structure's end our DFT code searched for a lower electronic state, with the net spin free. The atoms were held in that search, so it can miss a state that is lower only once they have moved. For the states that count it found none more than 0.03 eV lower.", "At a charge of +2 the defect was also relaxed from the structure and spin that it has in HSE06, which gave no clearly lower state that it holds tightly. At a charge of 0 the defect was also relaxed from the structure and spin that it has in HSE06, which gave no clearly lower state that it holds tightly.", "With r²SCAN, VASP also relaxed the states that are stable or nearly so in a larger supercell, of 130 atoms whose images lie 12.8 Å apart, and corrected them likewise. That changed their energies by −0.15 eV at +2, −0.09 eV at +1 and −0.11 eV at 0. DD-RSH-CAM wasn't run in that cell, and its energies at those charges are given the same changes. Any other charge takes the change of the nearest one that was repeated.", "As the Fermi level rises through the gap, the defect's charge goes from +2 to +1, then 0. (+2/+1) lies 1.38 eV above the valence-band top and 3.03 eV below the conduction-band bottom. (+1/0) lies 3.26 eV above the valence-band top and 1.16 eV below the conduction-band bottom. No negative state was found to be stable in the gap.", "Counting from the valence-band top, the study from r²SCAN's energies, in HSE06's gap of 3.9 eV, has (+2/+1) at 1.61 eV; (+1/0) not settled.", "At a charge of +2, it has 6 O at 2.14 to 2.77 Å, where Pb had 9 O at 2.42 to 2.92 Å (of which 3 O are now 2.68 to 3.53 Å away), and lies 0.6 Å off the site. At a charge of +1, with one unpaired electron and 99% of the atoms' spin on one Ce, it has 9 O at 2.44 to 2.95 Å, where Pb had 9 O at 2.42 to 2.92 Å. At a charge of 0, with two unpaired electrons and 92% of the atoms' spin on one Ce and one Ti, it has 9 O at 2.43 to 3.01 Å, where Pb had 9 O at 2.42 to 2.92 Å.", "The defect's own relaxation in DD-RSH-CAM gained 0.38 eV at +2, 0.28 eV at +1 and 1.02 eV at 0.", "At a charge of +2 the defect can capture an electron from the conduction-band bottom, which frees 3.03 eV. The atoms then move, by 9.7 amu^½ Å in mass-weighted distance, and give 1.52 eV to phonons, so the emission peaks at 1.52 eV. Of that relaxation, 0.40 eV is the correction for the cell's size, mostly for the ions' polarisation beyond it. The motion and its forces are only those within the cell. By the forces that set off that motion, the phonons' mean energy is 63 meV. That makes the band 0.73 eV wide at half its height in the cold, and 0.79 eV at 300 K. The two states' parabolas cross 0.38 eV up, which is the classical barrier to capture without light. Any error in DD-RSH-CAM's gap passes into these energies. Stiff modes rule the phonons' mean energy, and far softer ones the atoms' motion, so that Huang–Rhys factor can't be trusted. This isn't the light of a transition within Ce's own d or f shells, which wasn't calculated. This hybrid's light, as it's calculated here, wasn't checked against measurement.", "Where Ce has a partly filled d or f shell, its levels are less sure, since its starting structures and spins come from semilocal functionals, and a hybrid too can misplace such a shell. Spin–orbit coupling is left out, though it is strong in the f shell of Ce. No run was made at a negative charge, since the search stops where PBEsol shows no level of the defect's own for more electrons, so such a state isn't ruled out."]}, "run_times": ["HSE06 single point, with a search for lower states, in our DFT code, 2 runs (60 atoms): 232 to 2,593 s each on 8 vCPUs (AMD EPYC, Intel Xeon).", "HSE06 relaxation, with a search for lower states, in our DFT code, 8 runs (60 atoms): 218 to 4,037 s each on 8 vCPUs (AMD EPYC, Intel Xeon).", "HSE06 band edges of the host in our DFT code (10 atoms): 26 s on 16 vCPUs (AMD EPYC).", "HSE06 relaxation of the host's own cell in our DFT code (10 atoms): 149 s on 8 vCPUs (Intel Xeon).", "HSE06 band edges of the host in our DFT code (10 atoms): 80 s on 8 vCPUs (Intel Xeon).", "DD-RSH-CAM single point, with a search for lower states, in our DFT code, 2 runs (60 atoms): 562 to 1,570 s each on 8 vCPUs (AMD EPYC).", "DD-RSH-CAM relaxation, with a search for lower states, in our DFT code, 8 runs (60 atoms): 348 to 6,931 s each on 8 vCPUs (AMD EPYC, Intel Xeon).", "DD-RSH-CAM band edges of the host in our DFT code (10 atoms): 46 s on 16 vCPUs (AMD EPYC).", "DD-RSH-CAM relaxation of the host's own cell in our DFT code (10 atoms): 126 s on 8 vCPUs (AMD EPYC).", "DD-RSH-CAM band edges of the host in our DFT code (10 atoms): 94 s on 8 vCPUs (AMD EPYC).", "HSE06 single point of a reference in our DFT code, 2 runs (1 atoms): 18 to 25 s each on 8 vCPUs (AMD EPYC).", "r²SCAN single point, with a search for lower states, in our DFT code, 3 runs (60 atoms): 42 to 171 s each on 8 vCPUs (AMD EPYC, Intel Xeon).", "r²SCAN single point of a reference in our DFT code, 2 runs (1 atoms): 3 to 4 s each on 8 vCPUs (AMD EPYC).", "G₀W₀ of the host in our DFT code (10 atoms): 34 s on 16 vCPUs (Intel Xeon).", "G₀W₀ of a doped supercell in our DFT code (60 atoms): 192 s on 16 vCPUs (Intel Xeon)."]}